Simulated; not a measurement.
{"formula": "YAuSnS3", "space_group": "Pnma", "property": "Bader charges", "method": {"name": "r²SCAN, with Bader's analysis of the density", "program": "our DFT code", "known_error": "In our tests on over 100 crystals, our DFT code's and VASP's mean charges of an element differed by 0.01 e in the median, and by about 0.3 e at most, in perchlorates, where our DFT code's match a calculation with all the electrons."}, "notes": ["Sites are numbered by element in the order of the structure's list, and are given only where an element's atoms differ by 0.05 e or more.", "A Bader charge is not an oxidation state: in a salt it's usually smaller, and in an alloy it also counts how the atoms share the space.", "Our own script averages the atoms' charges, and gives any maximum of the density on a bond between two like atoms of a non-metal or metalloid to those atoms.", "The values leave out spin–orbit coupling."], "structure": {"cell": {"a": 9.997, "b": 4.004, "c": 14.444}, "sites": [["Y", "4c", 0.1718, 0.25, 0.0367], ["Au", "4c", 0.1976, 0.25, 0.3521], ["Sn", "4c", 0.0167, 0.25, 0.7068], ["S", "4c", 0.1522, 0.25, 0.5086], ["S", "4c", 0.3033, 0.25, 0.2096], ["S", "4c", 0.4935, 0.25, 0.6088]], "relaxed_in": "r²SCAN", "starting_structure": "a calculated one from the Open Quantum Materials Database"}, "values": {"mean_charges_e": {"Y": 2.03, "Au": -0.05, "Sn": 1.14, "S": -1.04}, "charges_of_unlike_sites_e": {"S1": -0.97, "S2": -0.87, "S3": -1.28}, "mean_basin_volumes_Å3": {"Y": 14.6, "Au": 26.0, "Sn": 21.9, "S": 27.4}}, "ground_state": {"method": "r²SCAN", "program": "our DFT code", "energy_above_hull_meV_per_atom": 26, "magnetic_order": "none"}, "notes_on_the_results": {"notes": ["The remaining notes are on the crystal's structure and ground state.", "At its size, the gap in r²SCAN is typically 20 to 40% too narrow, by our tests, and can be under half the real one."]}, "run_times": {"this_property": ["Our DFT code, r²SCAN single point with Bader charges (24 atoms, 72 k-points): 16 s on 16 vCPUs (AMD EPYC)."]}}